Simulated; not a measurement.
{"material": "amorphous SiO₂/largely crystalline HfO₂ with an oxide layer of 75% P and 25% Ga", "family": "dipole layers between amorphous silica and largely crystalline hafnia", "design": {"dopant": "P", "codopant": "Ga", "share": 25}, "added_cations_1e14_per_cm2": {"Ga": 1.81, "P": 5.44}, "method": "Learned potentials made this structure. NEP89 quenched the two films, and PET-MAD relaxed them, and then, with every mass set to 25 u, melted the middle of the stack at 5000 K, held it at 3200 K for 4.5 ps, cooled it to 1400 K in 9 ps and then to 100 K, and relaxed it. r²SCAN at 500 eV (PAW, Γ point, dipole correction) then relaxed it for up to 12 steps, towards 0.12 eV/Å. Atoms tagged 0 stayed where the potentials put them, and those tagged 2 moved as one body. The undoped stacks' and crystalline oxides' values were calculated beforehand in the DFT code, with the same PAW files. A threshold shift is the vacuum step of a blank, which is the same stack with a layer of HfO₂, less this stack's. In trials with P alone, no chain of bonds joined the silica to the hafnia in 3 of 16 cells. The shift of such a cell is that of two separate faces with the oxide between them, and not of a bonded gate stack.", "check_against_measurements": "This method missed its check: for six elements, differences between mean shifts were 0.32 V off, where 0.25 was allowed and predicting no change gives 0.44. That supports a large change's direction, and not its size. The other quantities are unchecked. No measured shift was compared for Ga. No measured shift was compared for P.", "limits": "There is no silicon channel, gate metal or fixed charge, and the layer was put at the interface by hand. The potentials have no explicit long-range electrostatics. PET-MAD's energies favour large dipoles more than r²SCAN's do, so it probably exaggerates differences between layers. The slab's free faces can set its gap. The melt's height is fixed by an assumed volume for each oxide, which the added thickness mostly repeats.", "note": "This is one small glass. Its step scatters from glass to glass by 0.6 to 1.2 V, depending on the layer, so only the mean of many is a prediction. A state's shares are as the DFT code divides it among the atoms, and another division would give other shares.", "zero_of_the_shifts": "The blank only adds HfO₂ to HfO₂, which should shift nothing, yet its vacuum step lies 0.26 ± 0.05 V from that of the stack with no layer, for an unknown cause. So the zero of these shifts is unsure by about that much, and those from the blank were mostly more negative than the measured ones.", "threshold_shift_of_all_cells_V": {"mean": -0.287, "standard_error": 0.1, "cells": 124, "mean_from_the_stack_with_no_layer": -0.021}, "r2SCAN": {"vacuum_step_hafnia_less_silica_eV": -1.836, "slab_gap_eV": 4.042, "highest_filled_state_shares": {"O": 0.93, "Si": 0.0, "Hf": 0.01, "P": 0.06, "Ga": 0.0}, "lowest_empty_state_shares": {"O": 0.39, "Si": 0.0, "Hf": 0.61, "P": 0.0, "Ga": 0.0}, "threshold_shift_V": 0.374, "largest_force_left_eV_per_angstrom": 0.101, "dopants": {"Ga": {"effective_coordination_number": 4.27, "oxygen_bond_angstrom": 1.869, "share_of_its_oxygens_on_Si": 0.11, "share_of_its_oxygens_on_Hf": 0.67}, "P": {"effective_coordination_number": 3.86, "oxygen_bond_angstrom": 1.534, "share_of_its_oxygens_on_Si": 0.14, "share_of_its_oxygens_on_Hf": 0.59}}, "Si_O_Si_bridges": 46, "oxygens_on_one_Si": 4, "O_O_bonds": 0}, "structure_from_the_learned_potentials": {"cell_angstrom": [10.5, 10.5, 30.0], "elements": "O Si O O O O O O O O O O O Si Si Si O O Si Si O O O O Si Si O Si Si O Si O Si O O O O Si O Si Si O O O Si O O O O O Si O O O O O O O Si O Si O Si O O Si Si Si Si O O O Hf O O Hf Hf O O O O O O O O O O O O Hf O O O Hf O Hf O O O O O O Hf O Hf O O Hf Hf Hf O O Hf O O O Hf Hf O O O O Hf O Hf Hf O Hf O Hf O Hf O O Hf Hf O O O Hf O O O Hf O O O P O O O Ga P O O O O O O O Ga O O O P P P O P O", "tags": "01100111000100001100110111110001100100111000001010010110000111100011001111121122222111212221111211212221112211212222112211212122112221122211121211111111111111111111111111", "positions_angstrom": [[9.02, 7.674, 6.105], [7.804, 7.852, 12.219], [0.846, 7.185, 14.185], [6.569, 7.898, 8.714], [5.704, 0.952, 7.756], [2.476, 8.76, 12.733], [6.949, 6.49, 12.461], [2.498, 1.923, 9.549], [7.184, 9.766, 6.167], [5.627, 4.313, 5.539], [6.888, 3.154, 7.423], [9.435, 3.341, 16.098], [9.786, 10.264, 6.064], [10.114, 6.482, 6.443], [3.222, 9.884, 6.385], [6.782, 3.162, 5.795], [9.044, 7.647, 13.219], [0.055, 9.146, 16.768], [4.653, 4.762, 6.804], [9.652, 3.538, 6.079], [5.599, 5.965, 10.354], [1.046, 6.164, 10.65], [3.261, 10.345, 7.937], [5.833, 2.592, 9.784], [5.895, 5.451, 11.852], [2.433, 6.293, 9.83], [2.155, 9.858, 10.264], [9.985, 6.441, 13.769], [9.175, 4.836, 8.701], [6.327, 1.685, 5.304], [5.993, 0.391, 6.232], [6.929, 10.112, 10.096], [3.103, 8.916, 11.236], [0.166, 2.249, 5.938], [3.303, 5.57, 6.38], [10.196, 5.274, 12.659], [5.41, 5.811, 7.77], [2.508, 6.942, 6.797], [4.57, 9.603, 11.312], [5.502, 2.614, 11.358], [7.697, 8.855, 9.405], [2.224, 7.022, 8.389], [3.272, 8.268, 6.304], [9.987, 6.098, 8.035], [8.67, 9.215, 6.595], [1.891, 0.118, 5.763], [8.331, 8.009, 10.666], [4.352, 3.371, 7.641], [5.974, 1.203, 11.993], [10.084, 5.055, 5.632], [0.534, 0.724, 6.467], [9.71, 4.39, 10.151], [1.067, 7.062, 6.085], [1.357, 3.593, 11.371], [6.303, 3.897, 11.921], [8.748, 9.251, 8.217], [8.274, 3.358, 5.223], [9.363, 3.619, 7.662], [5.638, 2.512, 8.229], [3.906, 2.882, 11.49], [6.081, 10.159, 11.499], [3.289, 7.419, 10.632], [0.314, 4.839, 11.24], [4.597, 10.316, 5.664], [0.81, 0.624, 8.096], [6.348, 6.304, 8.97], [2.681, 3.257, 10.484], [2.238, 8.016, 14.166], [2.168, 0.381, 8.986], [7.698, 5.417, 8.965], [6.888, 9.169, 12.526], [2.984, 4.73, 9.736], [5.856, 5.985, 16.932], [7.385, 7.365, 17.729], [7.281, 8.941, 21.0], [1.99, 0.877, 24.344], [2.11, 10.164, 20.554], [0.342, 3.895, 21.048], [3.739, 7.276, 24.776], [3.739, 10.082, 24.717], [7.238, 10.084, 24.724], [7.241, 2.026, 24.775], [3.74, 4.833, 24.722], [2.424, 9.019, 15.394], [7.317, 3.756, 21.149], [3.739, 6.339, 20.918], [8.979, 4.88, 22.768], [0.202, 9.469, 21.014], [8.988, 7.601, 22.96], [8.988, 0.879, 24.347], [5.488, 10.128, 22.763], [6.793, 2.035, 17.538], [5.375, 7.708, 16.127], [5.396, 10.163, 20.587], [7.281, 6.26, 20.679], [1.99, 6.127, 24.349], [9.35, 1.628, 19.829], [5.781, 9.11, 18.88], [8.978, 10.128, 22.762], [7.508, 4.854, 16.529], [7.237, 4.835, 24.73], [5.488, 4.879, 22.767], [5.49, 0.878, 24.348], [5.431, 3.468, 19.38], [5.32, 5.106, 20.628], [3.748, 9.004, 21.131], [3.739, 2.023, 24.774], [0.24, 3.464, 23.248], [0.348, 2.872, 19.31], [1.927, 5.668, 20.918], [1.987, 4.875, 22.766], [9.034, 4.057, 19.108], [3.741, 8.713, 23.246], [1.99, 2.349, 22.957], [5.49, 7.6, 22.963], [1.987, 10.124, 22.761], [6.457, 9.044, 16.95], [9.046, 5.279, 20.745], [0.237, 10.083, 24.714], [0.24, 7.276, 24.774], [1.583, 1.618, 20.232], [9.341, 5.682, 15.08], [0.24, 8.712, 23.244], [3.892, 0.974, 20.847], [7.239, 3.469, 23.251], [8.883, 10.28, 20.593], [7.241, 7.277, 24.777], [3.74, 3.464, 23.248], [2.204, 9.757, 18.653], [7.433, 2.666, 19.444], [0.241, 2.024, 24.773], [8.988, 6.13, 24.352], [5.492, 2.351, 22.962], [0.104, 6.512, 20.821], [2.62, 3.329, 16.15], [5.49, 6.128, 24.352], [8.99, 2.352, 22.96], [0.238, 4.834, 24.72], [7.007, 0.964, 20.444], [3.568, 2.447, 19.573], [3.555, 3.815, 21.078], [1.989, 7.598, 22.959], [4.493, 2.519, 16.443], [7.239, 8.718, 23.248], [5.46, 6.182, 18.907], [9.871, 1.093, 17.026], [2.111, 7.137, 17.645], [4.053, 5.467, 14.144], [1.071, 2.214, 15.543], [7.813, 3.83, 14.178], [9.437, 1.265, 14.479], [6.755, 7.554, 19.479], [2.21, 5.644, 17.595], [5.268, 5.309, 15.015], [3.632, 5.103, 17.23], [1.766, 5.067, 18.986], [1.335, 4.915, 16.57], [2.145, 2.724, 18.074], [4.702, 1.079, 18.474], [4.455, 5.534, 12.643], [1.871, 8.918, 17.111], [3.358, 6.819, 14.379], [8.95, 9.811, 18.592], [3.087, 4.309, 14.38], [8.414, 4.416, 15.364], [9.408, 10.037, 17.14], [10.048, 1.95, 15.6], [8.22, 9.797, 16.233], [5.401, 1.498, 17.149], [5.524, 0.249, 16.294]]}, "structure_after_r2SCAN": {"cell_angstrom": [10.5, 10.5, 30.0], "elements": "O Si O O O O O O O O O O O Si Si Si O O Si Si O O O O Si Si O Si Si O Si O Si O O O O Si O Si Si O O O Si O O O O O Si O O O O O O O Si O Si O Si O O Si Si Si Si O O O Hf O O Hf Hf O O O O O O O O O O O O Hf O O O Hf O Hf O O O O O O Hf O Hf O O Hf Hf Hf O O Hf O O O Hf Hf O O O O Hf O Hf Hf O Hf O Hf O Hf O O Hf Hf O O O Hf O O O Hf O O O P O O O Ga P O O O O O O O Ga O O O P P P O P O", "tags": "01100111000100001100110111110001100100111000001010010110000111100011001111121122222111212221111211212221112211212222112211212122112221122211121211111111111111111111111111", "positions_angstrom": [[9.02, 7.674, 6.105], [7.847, 7.908, 12.174], [0.911, 7.313, 14.133], [6.569, 7.898, 8.714], [5.704, 0.952, 7.756], [2.466, 8.928, 12.683], [7.08, 6.496, 12.41], [2.504, 1.922, 9.564], [7.184, 9.766, 6.167], [5.627, 4.313, 5.539], [6.888, 3.154, 7.423], [9.408, 3.617, 16.092], [9.786, 10.264, 6.064], [10.114, 6.482, 6.443], [3.222, 9.884, 6.385], [6.782, 3.162, 5.795], [9.107, 7.791, 13.164], [0.008, 9.366, 16.806], [4.653, 4.762, 6.804], [9.652, 3.538, 6.079], [5.612, 5.979, 10.355], [1.036, 6.183, 10.639], [3.261, 10.345, 7.937], [5.822, 2.617, 9.786], [5.962, 5.498, 11.846], [2.43, 6.308, 9.834], [2.125, 9.851, 10.234], [10.041, 6.588, 13.724], [9.175, 4.836, 8.701], [6.327, 1.685, 5.304], [5.993, 0.391, 6.232], [6.926, 10.142, 10.061], [3.104, 8.954, 11.193], [0.166, 2.249, 5.938], [3.303, 5.57, 6.38], [10.228, 5.358, 12.677], [5.41, 5.811, 7.77], [2.508, 6.942, 6.797], [4.573, 9.63, 11.232], [5.488, 2.644, 11.359], [7.689, 8.875, 9.386], [2.224, 7.022, 8.389], [3.272, 8.268, 6.304], [9.987, 6.098, 8.035], [8.67, 9.215, 6.595], [1.891, 0.118, 5.763], [8.362, 8.053, 10.63], [4.352, 3.371, 7.641], [5.956, 1.222, 11.979], [10.084, 5.055, 5.632], [0.534, 0.724, 6.467], [9.697, 4.414, 10.167], [1.067, 7.062, 6.085], [1.345, 3.618, 11.378], [6.278, 3.925, 11.946], [8.748, 9.251, 8.217], [8.274, 3.358, 5.223], [9.363, 3.619, 7.662], [5.638, 2.512, 8.229], [3.895, 2.917, 11.504], [6.074, 10.187, 11.454], [3.273, 7.434, 10.651], [0.308, 4.869, 11.248], [4.597, 10.316, 5.664], [0.81, 0.624, 8.096], [6.348, 6.304, 8.97], [2.669, 3.271, 10.49], [2.241, 8.233, 14.126], [2.168, 0.381, 8.986], [7.698, 5.417, 8.965], [6.871, 9.184, 12.482], [2.977, 4.743, 9.742], [5.891, 6.414, 16.853], [7.404, 7.822, 17.624], [7.22, 9.564, 20.842], [1.941, 1.54, 24.173], [2.058, 10.773, 20.399], [0.268, 4.492, 20.917], [3.69, 7.939, 24.605], [3.69, 10.746, 24.546], [7.189, 10.748, 24.553], [7.192, 2.69, 24.604], [3.691, 5.497, 24.551], [2.354, 9.281, 15.324], [7.267, 4.363, 20.97], [3.69, 6.94, 20.73], [8.931, 5.543, 22.597], [0.152, 10.084, 20.855], [8.94, 8.265, 22.79], [8.94, 1.543, 24.176], [5.439, 10.791, 22.592], [6.77, 2.512, 17.408], [5.453, 8.092, 15.945], [5.348, 10.781, 20.357], [7.245, 6.861, 20.551], [1.941, 6.791, 24.178], [9.321, 2.184, 19.581], [5.781, 9.646, 18.69], [8.93, 10.792, 22.592], [7.533, 5.214, 16.564], [7.189, 5.499, 24.559], [5.44, 5.543, 22.596], [5.442, 1.542, 24.177], [5.409, 4.054, 19.197], [5.284, 5.694, 20.464], [3.716, 9.638, 20.953], [3.691, 2.687, 24.603], [0.192, 4.128, 23.078], [0.326, 3.466, 19.171], [1.898, 6.249, 20.725], [1.938, 5.539, 22.595], [9.017, 4.642, 18.964], [3.693, 9.377, 23.075], [1.942, 3.012, 22.786], [5.441, 8.264, 22.792], [1.938, 10.788, 22.59], [6.49, 9.461, 16.766], [9.025, 5.896, 20.567], [0.189, 10.747, 24.543], [0.192, 7.939, 24.603], [1.54, 2.22, 20.11], [9.366, 5.927, 15.068], [0.191, 9.376, 23.074], [3.846, 1.606, 20.709], [7.191, 4.133, 23.08], [8.827, 10.882, 20.414], [7.192, 7.941, 24.606], [3.692, 4.128, 23.077], [2.164, 10.265, 18.512], [7.418, 3.259, 19.278], [0.193, 2.688, 24.602], [8.94, 6.793, 24.181], [5.443, 3.015, 22.792], [0.086, 7.11, 20.579], [2.571, 3.684, 16.011], [5.442, 6.792, 24.182], [8.941, 3.016, 22.79], [0.19, 5.497, 24.549], [6.983, 1.573, 20.293], [3.55, 3.034, 19.416], [3.52, 4.425, 20.903], [1.941, 8.262, 22.788], [4.444, 2.904, 16.335], [7.19, 9.382, 23.078], [5.41, 6.774, 18.773], [9.958, 1.345, 16.808], [2.173, 7.524, 17.64], [4.108, 5.764, 14.107], [1.045, 2.589, 15.356], [7.732, 4.14, 14.229], [9.399, 1.681, 14.298], [6.73, 8.14, 19.35], [2.232, 6.034, 17.486], [5.29, 5.594, 15.019], [3.648, 5.478, 17.186], [1.708, 5.436, 18.856], [1.369, 5.358, 16.423], [2.092, 3.155, 17.91], [4.709, 1.564, 18.409], [4.547, 5.763, 12.63], [1.845, 9.272, 17.057], [3.446, 7.127, 14.341], [8.823, 10.288, 18.431], [3.095, 4.641, 14.285], [8.394, 4.718, 15.384], [9.4, 10.353, 17.002], [10.033, 2.279, 15.45], [8.272, 10.122, 16.016], [5.394, 1.935, 17.052], [5.528, 0.679, 16.214]]}, "run_times": ["melt and quench of 2 cells with the learned potential PET-MAD, 64 runs (170 atoms): 2,056 to 5,456 s each on 4 vCPUs (AMD EPYC, Intel Xeon).", "r²SCAN relaxation, 127 runs (170 atoms): 117 to 1,226 s each on 16 vCPUs (AMD EPYC, Intel Xeon).", "HSE06 single point, 4 runs (170 atoms): 515 to 1,251 s each on 16 vCPUs (AMD EPYC, Intel Xeon)."]}